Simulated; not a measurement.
{"formula": "Ca3BiO3Cl3", "space_group": "Pnma", "property": "refractive index and optical absorption", "method": {"name": "r²SCAN by independent particles, moved to HSE06's gap, without excitons, local fields, phonons or spin–orbit coupling", "program": "dft", "known_error": "In our tests on 54 crystals with direct gaps over 1.2 eV, it missed the refractive index measured below the gap by 3% on average, while Abbe numbers were about a quarter too high, and absorption near the edge was often only half the measured."}, "notes": ["If p, d or f levels of Bi form a band edge, spin–orbit coupling mixes them, which can brighten a weak or forbidden transition, though not one that parity forbids.", "The onsets share the error of HSE06's gap. In our tests on 56 compounds of Tl, Pb or Bi, HSE06 without spin–orbit coupling missed the measured gap by 0.5 eV on average, and was usually too wide.", "The remaining notes are on the crystal's structure and ground state.", "With spin–orbit coupling a gap in r²SCAN is usually too narrow, so it needn't be nearer the real one than the gap without."], "caution": "Some of these results are doubtful; see the notes after them.", "values": {"refractive_index_at_long_wavelengths": 1.86, "electronic_permittivity": 3.48, "refractive_index_at_589_nm": 1.9, "refractive_index_at_589_nm_by_polarisation": {"along a": 1.91, "along b": 1.91, "along c": 1.89}, "birefringence_at_long_wavelengths": 0.023, "birefringence_at_589_nm": 0.025, "abbe_number": 34, "onset_of_direct_absorption_at_1_per_μm_eV": 5.36, "onset_above_band_gap_eV": 0.02, "onset_of_direct_absorption_at_10_per_μm_eV": 5.4, "direct_absorption_at_589_nm_per_μm": 0, "efficiency_of_an_ideal_solar_cell_0.5_μm_thick_by_direct_absorption_percent": 0.0}, "structure": {"cell": {"a": 6.43, "b": 10.67, "c": 11.619}, "sites": [["Ca", "4c", 0.1445, 0.25, -0.0015], ["Ca", "8d", 0.1386, 0.0764, 0.6154], ["Bi", "4c", 0.111, 0.25, 0.3729], ["O", "4c", 0.2908, 0.25, 0.523], ["O", "8d", 0.0812, 0.6176, 0.5477], ["Cl", "4c", 0.345, 0.25, 0.7914], ["Cl", "8d", 0.0413, 0.5277, 0.8441]], "relaxed_in": "r²SCAN", "starting_structure": "a calculated one from the Materials Cloud three-dimensional crystals database, as copied in the data set Massive Atomic Diversity"}, "ground_state": {"method": "r²SCAN", "program": "dft", "energy_above_hull_meV_per_atom": 0, "magnetic_order": "none"}, "notes_on_the_results": {"notes": ["Every transition is moved up by 0.73 eV, which makes the least direct gap 5.36 eV, as in HSE06. The band gap in HSE06 is 5.34 eV, and without phonons nothing is absorbed between the two.", "The transition across r²SCAN's least direct gap, at Γ, is forbidden or nearly so: its Kane energy 2|p|²/m is under 0.01 eV. The first transition at that point whose mean Kane energy is 1 eV or more lies 0.10 eV higher. But absorption is strong just above that gap, so the transition across the least direct gap doesn't describe the edge.", "Up to 12 eV, the mean ε₂, smoothed by 0.1 eV, has a peak of 5.3 at 8.6 eV.", "Spin–orbit coupling, which is left out, narrows the least direct gap by 0.23 eV, and may move the onsets by as much.", "The remaining notes are on the crystal's structure and ground state.", "The ground state's band edges weren't searched for again with spin–orbit coupling, so its gap with that may be too wide.", "Without spin–orbit coupling, a wide gap in r²SCAN of an oxide of Bi is typically within about 10% of the measured edge of absorption."]}, "run_times": {"this_property": ["HSE06 single point with band energies (40 atoms, 12 k-points, bands at 8 k-points): 39 s on 32 vCPUs (AMD EPYC).", "r²SCAN single point with independent-particle optics (40 atoms, 24 k-points, 12-point k-mesh for the optics, 381 bands, k·p interpolation between the k-points): 3.2 min on 4 vCPUs (AMD EPYC).", "r²SCAN single point with independent-particle optics (40 atoms, 24 k-points, 1 k-point for the optics, 150 empty bands): 32 s on 16 vCPUs (AMD EPYC).", "Together these used 42 vCPU-minutes."]}}